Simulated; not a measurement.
{"material": "amorphous Al₂O₃", "defect": "Ga in place of Al", "method": "These results are calculated by density functional theory, in the hybrid HSE06 unless a key names another functional. The film is modelled by 6 periodic cells, with no surface, which were chosen from 8 for a low energy and a wide gap. First the learned potential PET-MAD-S 1.6 quenched them from the melt at about 60 K/ps, with springs to keep hot anions from pairing. r²SCAN then aged each by keeping whichever of over 100 local disturbances lowered it, and r²SCAN+rVV10 relaxed it to zero stress. Plain r²SCAN then relaxed its atoms once more. Each site is a random Al atom of a cell. The film only relaxes about the defect, and isn't melted or annealed with it, so an impurity that was there during growth may be bonded otherwise. Our plane-wave PAW DFT code relaxed each charge at fixed volume and spin, first in r²SCAN (500 eV) from distorted starts and from the neighbouring charges' structures, and then in HSE06 (450 eV) from the best of those, at the k-point (¼, ¼, ¼), with Γ too for the band edges. Spin–orbit coupling and zero-point motion are left out. Charged cells have Kumagai and Oba's correction, and vertical levels that of Gake et al., both in our own code, with the film's dielectric constants from perturbation theory in r²SCAN, at Γ in one to three of its cells.", "known_error": "In our tests, mostly on vacancies, H and main-group guests in oxides and nitrides, a site's thermodynamic level in HSE06 moved by 0.05 eV in VASP at the same structures (root mean square), by 0.2 in a cell four times as large, and by 0.2 with 60% more starts, which moved a mean of six sites by 0.1. Most hardly moved, and a few by 1 eV or more. Those starts moved HSE06's vertical levels by 0.4 eV, and formation energies in both HSE06 and r²SCAN by 0.2, apart from two sites in Si₃N₄. Where we compared them, HSE06's gaps of such cells lay from about 1.5 eV under measured ones (SiO₂ and AlN) to about 1 over (Nb₂O₅), so whether a level near an edge is in a real film's gap isn't settled.", "check_against_measurements": "In HSE06, eleven vertical levels in amorphous oxides were 0.9 eV from measured absorption, photoemission and detrapping energies (root mean square), which misses our bar of 0.6, though an absorption also has the attraction that these leave out. The error in a change was 1.2 eV, against 2.1 for predicting none. HSE06's thermodynamic levels in two silicate glasses failed against redox potentials in melts: under 80% of pairs were in order, and changes were worse than predicting none. A melt compensates each charge and these cells don't, and the errors follow the defect's charge, by about 1 eV for each unit.", "definitions": "A level is the Fermi level at which two relaxed charges are equal in energy, whatever barrier lies between them. A vertical level keeps the atoms of its first charge, and has no attraction between electron and hole. Each method's edges are its own highest filled and lowest empty levels of the same cell with nothing added. They can be tail states, and they and the film's own traps can lie on the miscoordinated atoms that a fast quench leaves. U is the level at which a charge gains an electron less that at which it loses one. It is given only at sites where every carrier is on or beside the defect, and the spin on the Ga changes in both steps with no bond between anions made or broken, so its mean needn't be the difference of the mean levels. A carrier counts as spread if under about half of it lies in a sphere of 15 atoms' volume. So small a cell can't hold a shallow, hydrogen-like state. A state with no unpaired electron is spin-restricted. Each method has its own state of each charge, which is the lowest that it found, except that one with a spread carrier has to be 0.7 eV lower to count, and one with a carrier trapped elsewhere 0.5 eV. Charges that weren't tried can be lower, as the film itself can trap further carriers. A bond is any contact within 0.45 Å of the covalent radii's sum that no third atom bridges at over 80°. Formation energies have the Fermi level at the method's own valence edge, and exchange atoms with α-Ga and fcc Al. They leave out what the glass itself gained, where undoing the defect shows a gain. If the Ga held all the change, its formal valence would be the charge plus 3. An atom's spin or share is that in its Voronoi cell.", "charges_tried": ["+1", "0", "−1", "−2"], "site": "3 of 6", "place_angstrom": [6.01, 8.45, 6.64], "bonds_of_the_Al_that_was_there_in_r2scan": "O at 1.75, O at 1.78, O at 1.81, O at 1.88 Å", "the_host_cells_atoms_by_number_of_bonds_in_r2scan": {"Al": {"4": 24, "5": 19, "6": 1}, "O": {"2": 4, "3": 59, "4": 3}}, "structure_before_relaxing_made_from_the_r2scan_host": {"lattice_angstrom": [[10.36, -0.039, 0.271], [-0.034, 10.699, -0.003], [0.277, 0.0, 10.578]], "positions_angstrom": {"Al1": [6.64, 3.49, 2.89], "Al2": [4.87, 0.6, 7.61], "Al3": [2.27, 4.06, 1.76], "Al4": [3.29, 3.56, 9.6], "Al5": [0.26, 8.84, 6.88], "Al6": [3.86, 2.22, 3.16], "Al7": [3.17, 7.87, 3.93], "Al8": [5.97, -0.2, 2.23], "Al9": [10.06, 8.43, 10.14], "Al10": [8.07, 2.17, 9.55], "Al11": [4.71, -0.04, 4.65], "Al12": [8.14, 10.13, 8.16], "Al13": [0.46, 6.26, 5.13], "Al14": [3.46, 5.35, 4.43], "Al15": [5.37, 5.02, 0.51], "Al16": [1.55, 4.8, 7.58], "Al17": [7.13, 4.72, 5.48], "Al18": [10.1, 0.79, 10.67], "Al19": [1.89, 7.46, 0.78], "Al20": [8.29, 7.27, 4.02], "Al21": [7.85, 9.95, 4.78], "Al22": [5.95, 6.98, 3.01], "Al23": [2.87, 0.37, 9.79], "Al24": [0.23, 5.87, 2.11], "Al25": [1.54, 1.74, 7.71], "Al26": [4.91, 2.13, 0.48], "Al27": [2.73, 7.64, 8.69], "Al28": [7.89, 6.03, 0.9], "Al29": [8.56, 1.35, 2.71], "Al30": [9.77, 3.57, 4.16], "Al31": [2.48, 9.98, 6.29], "Al32": [5.62, 10.11, 9.77], "Al33": [0.95, 1.42, 2.79], "Al34": [4.57, 7.96, 0.97], "Al35": [2.71, 10.08, 2.18], "Al36": [9.54, 3.67, 7.27], "Al37": [4.51, 5.61, 7.4], "Al38": [10.14, 9.27, 2.44], "Al39": [4.81, 3.06, 5.75], "Al40": [7.15, 7.49, 9.43], "Al41": [9.93, 0.85, 5.75], "Al42": [10.46, 4.06, 10.46], "Al43": [6.22, 3.58, 8.28], "O44": [9.73, 6.1, 3.99], "O45": [8.01, 3.18, 8.09], "O46": [0.76, 10.31, 5.93], "O47": [9.71, 9.16, 8.56], "O48": [5.12, 10.07, 6.33], "O49": [7.03, 6.0, 4.34], "O50": [5.39, 2.39, 2.24], "O51": [5.5, 8.72, 2.36], "O52": [8.98, 8.91, 3.73], "O53": [2.1, 6.56, 4.51], "O54": [1.24, 0.91, 9.28], "O55": [1.8, 3.81, 10.6], "O56": [6.08, 3.57, 4.6], "O57": [1.96, 5.85, 1.54], "O58": [8.75, 4.0, 5.64], "O59": [3.99, 3.88, 0.65], "O60": [2.33, 10.07, 0.54], "O61": [8.89, 0.64, 4.27], "O62": [9.52, 5.29, 1.0], "O63": [4.83, 7.33, 7.3], "O64": [8.72, 0.54, 9.47], "O65": [9.81, 9.76, 0.74], "O66": [3.24, 9.4, 4.8], "O67": [7.5, 0.5, 1.72], "O68": [6.82, 5.84, 10.0], "O69": [4.52, 6.76, 4.11], "O70": [0.61, 4.18, 2.72], "O71": [6.48, 0.24, 8.48], "O72": [6.27, 4.9, 6.99], "O73": [6.35, -0.06, 4.04], "O74": [3.4, 4.04, 3.31], "O75": [10.36, 2.04, 7.15], "O76": [5.26, 6.37, 12.15], "O77": [8.5, 10.51, 6.46], "O78": [2.94, 0.8, 7.09], "O79": [3.82, 1.87, 9.85], "O80": [7.62, 7.09, 2.31], "O81": [2.41, 2.12, 2.14], "O82": [4.13, 1.72, 4.85], "O83": [1.13, 10.33, 2.92], "O84": [2.72, 6.01, 7.96], "O85": [10.08, 7.45, 6.29], "O86": [6.79, 4.61, 1.56], "O87": [3.88, 4.59, 5.97], "O88": [6.04, 8.53, 10.32], "O89": [5.19, 0.34, 0.63], "O90": [4.09, 0.24, 2.92], "O91": [7.08, 8.35, 5.21], "O92": [0.41, 2.14, 4.32], "O93": [2.04, 8.68, 7.39], "O94": [2.98, 8.29, 2.2], "O95": [10.09, 1.34, 1.84], "O96": [8.33, 3.04, 3.17], "O97": [6.45, 2.78, 9.97], "O98": [4.09, 10.17, 8.88], "O99": [7.21, 8.49, 7.98], "O100": [10.36, 4.52, 8.72], "O101": [8.67, 7.4, 10.3], "O102": [3.35, 7.56, -0.3], "O103": [0.7, 4.76, 6.04], "O104": [5.34, 2.32, 7.24], "O105": [2.33, 3.29, 8.04], "O106": [1.25, 7.65, 9.76], "O107": [4.68, 4.48, 8.83], "O108": [9.48, 2.62, 10.47], "O109": [10.73, 7.66, 2.03], "Ga110": [6.01, 8.45, 6.64]}}, "gap_in_hse06_ev": 5.53, "gap_in_r2scan_ev": 4.41, "levels": [{"charges": "+1/0", "above_valence_edge_in_hse06_ev": 0.65, "below_conduction_edge_in_hse06_ev": 4.87, "above_valence_edge_in_r2scan_ev": -0.08, "notes_on_hse06": ["Here the spin changes on the atoms beside the Ga, and hardly on the Ga itself."]}, {"charges": "0/−1", "above_valence_edge_in_hse06_ev": 5.3, "below_conduction_edge_in_hse06_ev": 0.22, "above_valence_edge_in_r2scan_ev": 4.38}, {"charges": "−1/−2", "above_valence_edge_in_hse06_ev": 3.88, "below_conduction_edge_in_hse06_ev": 1.65, "above_valence_edge_in_r2scan_ev": 3.04}, {"charges": "0/−2", "above_valence_edge_in_hse06_ev": 4.59, "below_conduction_edge_in_hse06_ev": 0.93, "above_valence_edge_in_r2scan_ev": 3.71}], "vertical_levels": [{"from_charge": "+1", "to_charge": "0", "above_valence_edge_in_hse06_ev": 2.66, "below_conduction_edge_in_hse06_ev": 2.87}, {"from_charge": "−1", "to_charge": "0", "above_valence_edge_in_hse06_ev": 3.28, "below_conduction_edge_in_hse06_ev": 2.25}, {"from_charge": "−1", "to_charge": "−2", "above_valence_edge_in_hse06_ev": 6.32, "below_conduction_edge_in_hse06_ev": -0.79, "notes_on_hse06": ["Here it lies within the conduction band."]}, {"from_charge": "−2", "to_charge": "−1", "above_valence_edge_in_hse06_ev": 2.2, "below_conduction_edge_in_hse06_ev": 3.33}], "u_by_charge_in_hse06_ev": {"−1": -1.42}, "states_in_hse06": [{"charge": "+1", "unpaired_electrons": 1, "carriers": "on or beside the defect", "lowest_of_the_charges_tried_at_fermi_levels": "below 0.65 eV", "formation_energy_in_r2scan_ev": 2.82, "correction_included_in_hse06_ev": 0.27, "bonds_of_the_added_Ga": "O at 1.81, O at 1.87, O at 1.89, O at 1.92 Å", "atoms_with_most_spin": [{"atom": "O91", "spin": 0.7, "from_the_added_atom_angstrom": 1.9, "bonds": "Al at 1.86, Ga at 1.89 Å"}, {"atom": "O73", "spin": 0.24, "from_the_added_atom_angstrom": 3.4, "bonds": "Al at 1.77, Al at 1.84, Al at 1.95 Å"}], "other_minima": [{"uncorrected_energy_over_this_in_hse06_ev": 1.05, "unpaired_electrons": 1}], "unpaired_electrons_tried_in_either_method": [1], "starts": {"HSE06": 3, "r²SCAN": 9}, "largest_force_ev_per_angstrom": 0.013, "relaxed_positions_of_atoms_that_moved_over_0.15_angstrom": {"Al2": [4.72, 0.74, 7.71], "Al17": [7.13, 4.89, 5.52], "Al20": [8.52, 7.12, 3.78], "O44": [9.82, 5.94, 3.95], "O48": [4.73, 10.18, 6.4], "O49": [7.15, 6.36, 4.59], "O56": [6.08, 3.79, 4.56], "O63": [4.59, 7.38, 7.56], "O71": [6.4, 0.15, 8.39], "O85": [10.13, 7.53, 6.16], "O91": [6.61, 8.65, 5.19], "Ga110": [5.73, 8.6, 6.86]}}, {"charge": "0", "unpaired_electrons": 0, "lowest_of_the_charges_tried_at_fermi_levels": "above 0.65 eV and below 4.59 eV", "formation_energy_in_r2scan_ev": 2.75, "bonds_of_the_added_Ga": "O at 1.83, O at 1.85, O at 1.88, O at 1.96 Å", "unpaired_electrons_tried_in_either_method": [0], "starts": {"HSE06": 1, "r²SCAN": 10}, "largest_force_ev_per_angstrom": 0.032, "relaxed_positions_of_atoms_that_moved_over_0.15_angstrom": {"O63": [4.72, 7.33, 7.42]}}, {"charge": "−1", "unpaired_electrons": 1, "carriers": "on or beside the defect", "formation_energy_in_r2scan_ev": 7.12, "correction_included_in_hse06_ev": 0.15, "bonds_of_the_added_Ga": "O at 1.96, O at 1.97, O at 1.99 Å", "atoms_with_most_spin": [{"atom": "Ga110", "spin": 0.46}, {"atom": "O63", "spin": 0.14, "from_the_added_atom_angstrom": 2.0, "bonds": "Al at 1.77, Al at 1.96, Ga at 1.99 Å"}, {"atom": "O91", "spin": 0.13, "from_the_added_atom_angstrom": 2.0, "bonds": "Al at 1.79, Al at 1.85, Ga at 1.97 Å"}], "unpaired_electrons_tried_in_either_method": [1], "starts": {"HSE06": 1, "r²SCAN": 12}, "largest_force_ev_per_angstrom": 0.023, "relaxed_positions_of_atoms_that_moved_over_0.15_angstrom": {"Al5": [0.44, 8.91, 6.9], "Al27": [2.95, 7.64, 8.64], "Al31": [2.73, 10.05, 6.34], "O46": [0.9, 10.4, 5.99], "O48": [4.69, 10.23, 6.32], "O63": [4.69, 7.28, 7.82], "O66": [3.17, 9.43, 4.66], "O78": [2.91, 0.9, 7.25], "O85": [10.25, 7.53, 6.31], "O91": [7.29, 8.29, 5.13], "O93": [2.2, 8.72, 7.38], "Ga110": [5.94, 8.19, 6.57]}}, {"charge": "−2", "unpaired_electrons": 0, "carriers": "on or beside the defect", "lowest_of_the_charges_tried_at_fermi_levels": "above 4.59 eV", "formation_energy_in_r2scan_ev": 10.16, "correction_included_in_hse06_ev": 0.69, "bonds_of_the_added_Ga": "O at 1.89, O at 1.99, O at 2.05, Al at 2.64 Å", "unpaired_electrons_tried_in_either_method": [0, 2], "starts": {"HSE06": 1, "r²SCAN": 16}, "largest_force_ev_per_angstrom": 0.032, "relaxed_positions_of_atoms_that_moved_over_0.15_angstrom": {"Al1": [6.56, 3.64, 2.95], "Al5": [0.39, 8.97, 6.88], "Al11": [4.55, -0.01, 4.59], "Al14": [3.7, 5.38, 4.36], "Al15": [5.41, 4.92, 0.33], "Al17": [7.05, 4.78, 5.36], "Al20": [8.48, 7.15, 4.02], "Al21": [7.72, 9.97, 4.94], "Al22": [5.89, 6.79, 2.89], "Al23": [2.81, 0.37, 9.64], "Al25": [1.4, 1.82, 7.85], "Al29": [8.46, 1.39, 2.82], "Al31": [2.7, 10.08, 6.39], "O44": [9.86, 6.03, 3.99], "O46": [0.9, 10.46, 6.0], "O47": [9.85, 9.2, 8.62], "O48": [4.52, 10.33, 6.3], "O49": [6.12, 5.18, 3.76], "O51": [5.58, 8.63, 2.23], "O52": [8.85, 8.87, 3.8], "O54": [1.11, 1.01, 9.42], "O56": [6.3, 3.13, 4.79], "O63": [5.11, 7.22, 7.23], "O66": [3.06, 9.44, 4.68], "O67": [7.5, 0.42, 1.85], "O68": [6.92, 5.76, 9.89], "O69": [4.54, 6.95, 4.07], "O71": [6.49, 0.1, 8.37], "O72": [6.22, 4.74, 6.93], "O73": [6.23, -0.19, 4.1], "O76": [5.28, 6.3, 11.97], "O77": [8.64, 10.48, 6.54], "O78": [2.79, 0.81, 7.54], "O80": [7.66, 6.81, 2.47], "O82": [3.97, 1.77, 4.82], "O85": [10.35, 7.61, 6.19], "O86": [6.83, 4.46, 1.35], "O91": [7.54, 6.54, 5.37], "O99": [7.53, 8.35, 8.01], "Ga110": [6.53, 8.05, 6.32]}}]}